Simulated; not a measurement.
{"formula": "Mg3Au4Zn2", "space_group": "C2/m", "property": "Mössbauer parameters", "of": {"nucleus": "197Au"}, "method": {"name": "r²SCAN", "program": "dft", "known_error": "Those of linear gold(I) were 11 to 38% too small, and those of square-planar gold(III) up to 1.9 mm/s off, most of all where the measured one is near zero."}, "notes": ["Spin–orbit coupling is left out, which can move the gradients at and beside Au. In our tests it moved some heavy elements' by next to nothing, and Bi's in Bi₂Se₃ by over half.", "Where the asymmetry is near 1, the signs and Vzz's axis say little.", "The line was fitted to shifts from −1.47 to +2.45 mm/s, so one outside that range may be further off."], "values": {"sites": {"Au1": {"isomer_shift_mm_per_s": null, "quadrupole_splitting_mm_per_s": -0.69, "Vzz_1e21_V_per_m2": -6.53, "asymmetry": 0.04, "Vzz_axis": "towards a neighbouring Au"}, "Au2": {"isomer_shift_mm_per_s": null, "quadrupole_splitting_mm_per_s": 0.73, "Vzz_1e21_V_per_m2": 5.97, "asymmetry": 1.0}}}, "structure": {"cell": {"a": 8.895, "b": 4.026, "c": 8.68, "beta": 102.74}, "sites": [["Mg", "2a", 0, 0, 0], ["Mg", "4i", 0.3405, 0, 0.4283], ["Au", "4i", 0.0283, 0, 0.3387], ["Au", "4i", 0.3332, 0, 0.1111], ["Zn", "4i", 0.3344, 0, 0.7885]], "relaxed_in": "r²SCAN", "starting_structure": "a calculated one from the Alexandria database"}, "ground_state": {"method": "r²SCAN", "program": "dft", "energy_above_hull_meV_per_atom": 68, "magnetic_order": "none"}, "notes_on_the_results": {"notes": ["The parameters are for atoms at rest. Velocities are for the γ ray of 77.3 keV. The splitting has the sign of eQVzz, for the ground level's tabulated quadrupole moment Q of +547 mb (Stone, IAEA, INDC(NDS)-0833, 2021). A site's number counts its element's sites in the structure's order.", "At Au1 the isomer shift comes out as +3.52 mm/s.", "At Au2 the isomer shift comes out as +2.94 mm/s.", "At Au2 the asymmetry is so near 1 that the quadrupole splitting and Vzz have no sign.", "By Löwdin's projections in the DFT code, Au1's d orbitals hold 9.80 electrons, and dxy + dx²−y² − (dxz + dyz)/2 − dz² is 0.00, with z along the axis of Vzz; Au2's d orbitals hold 9.80 electrons, and dxy + dx²−y² − (dxz + dyz)/2 − dz² is 0.00, with z along the axis of Vzz. These counts move charge from anions to cations, so they compare only between sites with like neighbours, and to about 0.03 electron. A positive imbalance makes Vzz more positive, but uneven p orbitals, which aren't counted, often outweigh it.", "The isomer shift is against a source in Pt, from the density at the nucleus by a straight line that is fitted to the measured shifts of 12 sites. It misses those by nearly a fifth of their range, so the shift isn't given as a value."]}, "run_times": {"this_property": ["r²SCAN single point with electric field gradients (9 atoms, 2,560 k-points): 70 s on 16 vCPUs (Intel Xeon).", "r²SCAN single point with electric field gradients on a coarser k-mesh as a check (9 atoms, 1,296 k-points): 74 s on 4 vCPUs (Intel Xeon).", "r²SCAN single point (9 atoms, 576 k-points): 14 s on 16 vCPUs (AMD EPYC).", "Together these used 27 vCPU-minutes."]}}